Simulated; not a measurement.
{"formula": "Sr2P2Se6", "space_group": "P2_1/c", "property": "effective masses", "method": {"name": "r²SCAN+rVV10 without spin–orbit coupling or phonons, as the bare bands' conductivity masses, averaged over each edge's carriers at 300 K", "program": "The DFT code and BoltzTraP2 26.3.1", "known_error": "In our tests against HSE06 with spin–orbit coupling, r²SCAN's mean masses were 8% off for the electrons of 12 semiconductors and 13% off for the holes of nine, which were mostly too light."}, "notes": ["A carrier's mass is the harmonic mean over directions.", "The distance to the next band is the least at one k-point, among the states within 0.1 eV of the edge.", "Coordinates of k are in the reciprocal axes of the conventional cell.", "The remaining notes are on the crystal's structure and ground state.", "The gap in r²SCAN+rVV10 is typically 20 to 30% too narrow, by our tests."], "values": {"electron_mass_mₑ": 1.3, "electron_masses_by_direction_mₑ": {"at 26° from the normal to the bc plane": 0.62, "at 26° from c": 2.5, "along b": 3.1}, "electron_density_of_states_mass_mₑ": 2.9, "effective_density_of_conduction_states_at_300_K_per_cm3": 1.2e+20, "conduction_bottom_at": "zone-boundary point k = (0.5, 0, 0)", "distance_to_the_next_conduction_band_eV": 0.0, "hole_mass_mₑ": 1.7, "hole_masses_by_direction_mₑ": {"at 8° from c": 1.3, "at 8° from the normal to the bc plane": 1.8, "along b": 2.5}, "hole_density_of_states_mass_mₑ": 1.9, "effective_density_of_valence_states_at_300_K_per_cm3": 6.5e+19, "valence_top_at": "zone-boundary point k = (0.5, 0, 0)", "distance_to_the_next_valence_band_eV": 0.0}, "structure": {"cell": {"a": 6.984, "b": 7.794, "c": 11.883, "beta": 124.42}, "sites": [["Sr", "4e", 0.213, 0.1084, 0.2511], ["P", "4e", 0.1227, 0.6064, 0.0636], ["Se", "4e", 0.109, 0.1965, 0.9461], ["Se", "4e", 0.28, 0.6996, 0.959], ["Se", "4e", 0.3676, 0.0018, 0.7655]], "relaxed_in": "r²SCAN+rVV10", "starting_structure": "a measured one from the Crystallography Open Database"}, "ground_state": {"method": "r²SCAN+rVV10", "program": "dft", "energy_above_hull_meV_per_atom": 0, "magnetic_order": "none"}, "run_times": {"this_property": ["r²SCAN+rVV10 single point with band energies, 6 runs (20 atoms, 24 k-points): from 15 s (bands at 33 k-points) to 46 s (bands at 320 k-points) on 16 vCPUs (AMD EPYC), summing to 2.9 min.", "BoltzTraP2, band interpolation and Boltzmann transport (20 atoms, 10 bands, 565 irreducible k-points): 23 s on 4 vCPUs (Intel Xeon).", "Together these used 48 vCPU-minutes."]}}